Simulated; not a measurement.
{"formula": "TiV6Fe2", "space_group": "C2/m", "property": "altermagnetism and spin splitting", "method": {"name": "r²SCAN", "program": "dft", "known_error": "Its classing of a given order agreed with a second analysis for all 137 antiferromagnets in our tests, so it is as sure as the calculated order and structure."}, "notes": ["In the calculated order, spins are opposed in all of the Fe–V3 pairs at 2.48 Å and in all of the Fe–V1 pairs at 2.55 Å. An element's sites are numbered as they come in the structure. The real crystal's pattern can be another.", "The remaining notes are on the crystal's structure and ground state.", "r²SCAN puts the magnetic metals Cr, Fe and Co too low in energy beside many of their compounds, so one that has been made can seem unstable, most of all where that element is among its competing phases.", "r²SCAN can give a metal moments that are too large, or that the real one lacks, and can choose the wrong order."], "caution": "The crystal's structure or ground state is in some doubt; see the notes after the results.", "structure": {"cell": {"a": 9.46, "b": 2.954, "c": 8.875, "beta": 110.55}, "sites": [["Ti", "2a", 0, 0, 0], ["V", "4i", -0.0006, 0, 0.6692], ["V", "4i", 0.324, 0, 0.1152], ["V", "4i", 0.3311, 0, 0.4416], ["Fe", "4i", 0.333, 0, 0.7727]], "relaxed_in": "r²SCAN", "starting_structure": "a calculated one from the Alexandria database"}, "values": {"is_altermagnet": false, "largest_spin_moment_within_a_sphere_μB": 1.38}, "ground_state": {"method": "r²SCAN", "program": "dft", "energy_above_hull_meV_per_atom": 31, "magnetic_order": "antiferromagnetic", "kind_of_order_is_decided_in_this_method": false}, "notes_on_the_results": {"notes": ["It isn't an altermagnet, since a translation takes one spin's atoms to the other's, which makes the two spins' bands the same at every k-point. None of the orders that were searched is one.", "The remaining notes are on the crystal's structure and ground state.", "The magnetic order is undecided, since the lowest states are too close to rank with confidence."]}}